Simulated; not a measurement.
{"formula": "Hf10VSnSb4", "space_group": "I422", "property": "magnetic ground state among collinear orders", "method": {"name": "r²SCAN", "program": "dft", "known_error": "On metals of V to Ni other than oxides and halides in our tests, it told rightly whether a magnet has a net moment or is an antiferromagnet in 82 of 96, made strong magnets' net moments 14% too large on average, and gave moments to 13 of 22 that have no magnetic order. Its competing phases and elements may have used any of our builds. Put on one zero, their energies agreed within 0.13 meV per atom in nine of ten, but about one magnetic run in fifty ended in another state."}, "notes": ["The moments are spins alone, and a site's is that within a sphere whose radius is about 0.4 of its atom's shortest bond.", "A label such as Hf2 counts that element's sites, in the structure's order.", "The values with spin–orbit coupling rest on a further run, with no atom moved and the spins started along c. All the others leave it out.", "Plain r²SCAN's moments in the antiferromagnetic metals that we tested were about right where the measured ones are large, but 1 to 2 μB too high where those are about 2 μB or less. Plain r²SCAN also gives moments, small or large, to many metals that have no magnetic order."], "caution": "Some of these results are doubtful; see the notes after them.", "values": {"magnetic_order": "antiferromagnetic", "kind_of_order_is_decided_in_this_method": true, "net_moment_μB_per_formula_unit": 0.0, "site_moments_μB": {"Hf2": [0.05, -0.05], "V": [1.51, -1.51]}, "with_spin_orbit": {"sizes_of_spin_moments_μB": {"V": 1.5}}, "without_it_on_the_same_k_points": {"sizes_of_spin_moments_μB": {"V": 1.51}}, "list_of_orders": [{"order": "the ground state's order (spins opposed in all of the V–V pairs at 5.60 Å and half at 8.28 Å)", "energy_meV_per_magnetic_atom": -68}, {"order": "spins opposed in none of the V–V pairs at 5.60 Å and all at 8.28 Å", "energy_meV_per_magnetic_atom": -19.0}, {"order": "parallel spins", "energy_meV_per_magnetic_atom": 0}, {"order": "spins opposed in none of the V–V pairs at 5.60 Å and half at 8.28 Å", "energy_meV_per_magnetic_atom": 8.4}]}, "structure": {"cell": {"a": 11.02, "c": 5.594}, "sites": [["Hf", "4c", 0, 0.5, 0], ["Hf", "16k", 0.0762, 0.2177, 0.2359], ["V", "2a", 0, 0, 0], ["Sn", "2b", 0, 0, 0.5], ["Sb", "8j", 0.1636, 0.6636, 0.25]], "relaxed_in": "r²SCAN", "starting_structure": "a calculated one, made by putting other elements into a structure from the Materials Project or the Crystallography Open Database and relaxing it with the learned potential PET-OMat"}, "ground_state": {"method": "r²SCAN", "program": "dft", "energy_above_hull_meV_per_atom": 3}, "notes_on_the_results": {"notes": ["By their coarse meshes of k-points, the list's energies can be several meV off.", "Spins are opposed in all of the V–V pairs at 5.59 Å. The spins form alternating (101) layers, 5.0 Å apart.", "This is the lowest state found from five collinear starts. The list's distances and energies, per V, are from rougher runs with fewer k-points, on the structure relaxed from parallel spins. With the two compared states relaxed and with the full k-points, this state lies 67 meV per V below parallel spins. The list leaves out the state without moments, which lies at +26."]}}